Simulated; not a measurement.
{"formula": "CaLa2Ni4In2", "space_group": "C2/m", "property": "Bader charges", "method": {"name": "r²SCAN, with Bader's analysis of the density", "program": "our DFT code", "known_error": "In our tests on over 100 crystals, our DFT code's and VASP's mean charges of an element differed by 0.01 e in the median, and by about 0.3 e at most, in perchlorates, where our DFT code's match a calculation with all the electrons."}, "notes": ["Sites are numbered by element in the order of the structure's list, and are given only where an element's atoms differ by 0.05 e or more.", "A Bader charge is not an oxidation state: in a salt it's usually smaller, and in an alloy it also counts how the atoms share the space.", "Our own script averages the atoms' charges, and gives any maximum of the density on a bond between two like atoms of a non-metal or metalloid to those atoms.", "Electrons between the atoms, as in an electride, count as an atom's unless the density has a maximum there."], "values": {"mean_charges_e": {"Ca": 1.38, "La": 1.24, "Ni": -0.78, "In": -0.36}, "charges_of_unlike_sites_e": {"Ni1": -0.87, "Ni2": -0.7}, "mean_basin_volumes_Å3": {"Ca": 15.2, "La": 23.8, "Ni": 19.5, "In": 24.9}}, "structure": {"cell": {"a": 10.415, "b": 4.355, "c": 8.462, "beta": 96.27}, "sites": [["Ca", "2a", 0, 0, 0], ["La", "4i", 0.375, 0, 0.623], ["Ni", "4i", 0.0801, 0, 0.6232], ["Ni", "4i", 0.2569, 0, 0.915], ["In", "4i", 0.325, 0, 0.2141]], "relaxed_in": "r²SCAN", "starting_structure": "a calculated one from the Open Quantum Materials Database"}, "ground_state": {"method": "r²SCAN", "program": "our DFT code", "energy_above_hull_meV_per_atom": 93, "magnetic_order": "none"}, "run_times": {"this_property": ["Our DFT code, r²SCAN single point with Bader charges (9 atoms, 480 k-points): 21 s on 16 vCPUs (AMD EPYC)."]}}